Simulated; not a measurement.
{"formula": "Li2Mn(CO3)(PO4)", "space_group": "P2_1/m", "property": "electric field gradients and quadrupole couplings", "method": {"name": "r²SCAN+U (U = 1.7 eV on Mn)", "program": "dft", "known_error": "In our tests on 74 crystals, none a known magnet or with a U, 83 quadrupole couplings lay typically 10% from the measured ones, but small ones can be far off, and in four salts with nearly degenerate d orbitals Fe's Mössbauer splittings were mostly 1.6 to 3 times too large."}, "notes": ["The gradients are for atoms at rest. Vzz is the tensor's principal value of largest size. A coupling is the size of eQVzz/h, for the isotope's tabulated quadrupole moment Q (Stone, IAEA, INDC(NDS)-0833, 2021). A site's number counts its element's sites in the structure's order.", "The gradients are those of the magnetic state, whose order, uneven filling of the orbitals or slight distortion can give a site a gradient or an asymmetry that the structure's symmetry forbids. Where it makes a site's atoms differ, the largest is given. An NQR line leaves out the hyperfine field of that order, which would split it.", "The remaining notes are on the crystal's structure and ground state.", "In our tests on oxides, the gap in r²SCAN with a U missed measured ones by 0.5 eV on average, and was about as often too wide as too narrow.", "r²SCAN+U can choose the wrong magnetic order, or give one to a crystal that really has none."], "caution": "Some of these results are doubtful; see the notes after them.", "structure": {"cell": {"a": 5.073, "b": 6.204, "c": 8.463, "beta": 91.82}, "sites": [["Li", "4f", 0.2168, 0.0195, 0.2873], ["Mn", "2e", 0.7732, 0.25, 0.1493], ["C", "2e", 0.7163, 0.25, 0.4465], ["P", "2e", 0.2971, 0.25, 0.9304], ["O", "2e", 0.1924, 0.25, 0.0978], ["O", "2e", 0.5026, 0.25, 0.362], ["O", "2e", 0.604, 0.25, 0.9438], ["O", "2e", 0.7305, 0.25, 0.5948], ["O", "2e", 0.9343, 0.25, 0.3645], ["O", "4f", 0.1997, 0.0551, 0.8339]], "relaxed_in": "r²SCAN+U (U = 1.7 eV on Mn)", "starting_structure": "a calculated one from the Materials Project"}, "values": {"sites": {"Li": {"Vzz_1e21_V_per_m2": -0.132, "asymmetry": 0.71, "isotope": "7Li", "quadrupole_coupling_size_MHz": 0.128, "highest_NQR_line_MHz": 0.069}, "Mn": {"Vzz_1e21_V_per_m2": 2.67, "asymmetry": 0.08, "Vzz_axis": "towards a neighbouring O", "isotope": "55Mn", "quadrupole_coupling_size_MHz": 21.3, "highest_NQR_line_MHz": 6.38}, "C": {"Vzz_1e21_V_per_m2": 3.14, "asymmetry": 0.42}, "P": {"Vzz_1e21_V_per_m2": 0.95, "asymmetry": 0.52}, "O1": {"Vzz_1e21_V_per_m2": 8.32, "asymmetry": 0.25, "isotope": "17O", "quadrupole_coupling_size_MHz": 5.15, "highest_NQR_line_MHz": 1.53}, "O2": {"Vzz_1e21_V_per_m2": 11.5, "asymmetry": 0.83, "isotope": "17O", "quadrupole_coupling_size_MHz": 7.09, "highest_NQR_line_MHz": 1.93}, "O3": {"Vzz_1e21_V_per_m2": 8.86, "asymmetry": 0.62, "isotope": "17O", "quadrupole_coupling_size_MHz": 5.48, "highest_NQR_line_MHz": 1.55}, "O4": {"Vzz_1e21_V_per_m2": -13.2, "asymmetry": 0.78, "isotope": "17O", "quadrupole_coupling_size_MHz": 8.17, "highest_NQR_line_MHz": 2.24}, "O5": {"Vzz_1e21_V_per_m2": 11.1, "asymmetry": 0.1, "isotope": "17O", "quadrupole_coupling_size_MHz": 6.85, "highest_NQR_line_MHz": 2.05}, "O6": {"Vzz_1e21_V_per_m2": 9.66, "asymmetry": 0.36, "isotope": "17O", "quadrupole_coupling_size_MHz": 5.98, "highest_NQR_line_MHz": 1.75}}}, "ground_state": {"method": "r²SCAN+U", "program": "dft", "energy_above_hull_meV_per_atom": 28, "magnetic_order": "ferromagnetic", "kind_of_order_is_decided_in_this_method": false}, "notes_on_the_results": {"notes": ["By Löwdin's projections, Mn's d orbitals hold 4.99 electrons, and dxy + dx²−y² − (dxz + dyz)/2 − dz² is +0.23, with z along the axis of Vzz. These counts move charge from anions to cations, so they compare only between sites with like neighbours, and to about 0.03 electron. A positive imbalance makes Vzz more positive, but uneven p orbitals, which aren't counted, often outweigh it.", "Where the asymmetry is near 1, Vzz's sign and axis say little.", "The remaining notes are on the crystal's structure and ground state.", "Another structure of this formula, one from the Materials Project in space group P-1, lies 12 meV per atom below the crystal.", "The magnetic order is undecided, since the lowest states are too close to rank with confidence.", "The electrons with a U may settle in several states, and this is the lowest that a search found in this cell."]}, "run_times": {"this_property": ["r²SCAN+U single point with electric field gradients (24 atoms, 144 k-points, spin-polarised): 45 s on 16 vCPUs (Intel Xeon).", "r²SCAN+U single point (24 atoms, 144 k-points, spin-polarised): 61 s on 16 vCPUs (Intel Xeon).", "Together these used 28 vCPU-minutes."]}}